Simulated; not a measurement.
{"formula": "Be2Sn2As3P", "space_group": "C2", "property": "point defect", "of": {"defect": "O on As's site", "site": ["As", "4c", 0.2499, 0.7439, 0.6952]}, "method": {"name": "r²SCAN supercell at one k-point, searched from several starting structures in PBEsol, corrected for its size, and set against HSE06's band edges", "program": "VASP 6.6.1, with our DFT code for the band edges and the permittivity, and pydefect 0.10.1 for the correction"}, "notes": ["O₂ is taken as no richer than at 1000 K and 1 bar, and all else is at 0 K."], "caution": "Some of these results are doubtful; see the notes after them.", "values": {"host_band_gap_eV": 1.36, "stable_charges": [1, -1, -2], "further_charges_may_be_stable": true, "transition_levels": [{"charges": "+1/-1", "above_valence_band_eV": 0.13, "below_conduction_band_eV": 1.23}, {"charges": "-1/-2", "above_valence_band_eV": 1.13, "below_conduction_band_eV": 0.23}], "formation_energy_with_fermi_level_at_valence_band_top_eV": {"+1": 3.59, "-1": 3.85, "-2": 4.98, "-3": 6.47}, "formation_energy_with_fermi_level_in_mid_gap_eV": 3.17, "growth_for_these_energies": {"favours_the_defect": "most", "chemical_potentials_from_elements_at_0_K_eV": {"O": -5.26, "As": -0.15}, "in_equilibrium_with": ["solid BeSnAs₂ from the Materials Project", "solid SnAs (structure by analogy)", "solid BeO from the Materials Project"]}, "unpaired_electrons": {"+1": 0, "-1": 0, "-2": 1}, "capture_of_a_carrier": {"charge_before": -2, "captures": "hole", "zero_phonon_line_eV": 1.13, "relaxation_energy_eV": 0.15, "mean_phonon_energy_meV": 33, "huang_rhys_factor": 4.5, "classical_barrier_to_nonradiative_capture_eV": 1.62, "emission_peak_if_radiative_eV": 0.98, "emission_width_at_300_K_eV": 0.22}}, "structure": {"cell": {"a": 12.473, "b": 5.562, "c": 5.561, "beta": 116.28}, "sites": [["Be", "4c", 0.1214, 0, 0.3804], ["Sn", "4c", 0.1241, 0.4876, 0.87], ["As", "2a", 0, 0.7955, 0], ["As", "4c", 0.2499, 0.7439, 0.6952], ["P", "2b", 0, 0.1954, 0.5]], "relaxed_in": "r²SCAN", "starting_structure": "a calculated one from the Open Quantum Materials Database"}, "ground_state": {"method": "r²SCAN", "program": "our DFT code", "energy_above_hull_meV_per_atom": 3, "magnetic_order": "none"}, "notes_on_the_results": {"notes": ["Charges from +1 to −3 were calculated, in a supercell of 48 atoms whose images lie 10.4 Å apart. There, at one mean-value k-point, away from Γ, VASP relaxed 20 defect structures with PBEsol, and then, with r²SCAN, the best at each charge that the defect held. A relaxation stops, often at its first step in the second functional, once it is predicted to gain under 4 meV more in the first or 8 meV in the second, and that gain is counted. One that runs out of steps may have up to 50 meV left. The size correction (after Kumagai and Oba) uses a static permittivity of 12.8 to 13.1 by axis. Of two sites it is on the one that is lowest at a charge of +1, by 0.13 eV in PBEsol. Its other charges were started only there, and on another site its levels may differ.", "Aligned by the mean electrostatic potential, HSE06's valence-band top lies 0.21 eV below r²SCAN's, and its conduction-band bottom 0.16 eV above r²SCAN's, whose gap is 0.99 eV with the supercell's settings. These values leave out spin–orbit coupling, which narrows the ground state's gap by 0.09 eV. Unless it is said below, a deep level stays put while those edges move, so its depth changes by that edge's shift.", "The level (+1/−1) is where those two charges cross, but the charge 0 may be stable between them, since not every starting structure settled in the search for a distortion that traps its hole. The charge of +1 may not be stable at all, since the state at a charge of 0 may lie lower.", "At a charge of +1, it has 2 Be at 1.69 Å and 2 Sn at 2.52 Å, where As had 2 Be at 2.28 Å and 2 Sn at 2.61 Å. At a charge of −1, it has 2 Be at 1.51 Å, where As had 2 Be at 2.28 Å and 2 Sn at 2.61 Å (of which 2 Sn are now 2.83 to 2.96 Å away), and lies 0.8 Å off the site. At a charge of −2, with one unpaired electron and 62% of the atoms' spin on two Sn, one P and one As, it has 2 Be at 1.50 Å, where As had 2 Be at 2.28 Å and 2 Sn at 2.61 Å (of which 2 Sn are now 2.97 to 3.02 Å away), and lies 0.9 Å off the site.", "These energies put the crystal 3 meV per atom above its competing phases of other formulas, which is within the functional's error, so it is taken as level with them, which narrows the chemical potentials' range or fixes them.", "At a charge of −2 the defect can capture a hole from the valence-band top, which frees 1.13 eV. The atoms then move, by 2.3 amu^½ Å in mass-weighted distance, and give 0.15 eV to phonons, so the emission peaks at 0.98 eV. Of that relaxation, 0.02 eV is the correction for the cell's size, mostly for the ions' polarisation beyond it. The motion and its forces are only those within the cell. By the forces that set off that motion, the phonons' mean energy is 33 meV, and so the Huang–Rhys factor is 4.5. That makes the band 0.17 eV wide at half its height in the cold, and 0.22 eV at 300 K. The two states' parabolas cross 1.6 eV up, which is the classical barrier to capture without light. Any error in HSE06's gap passes into these energies. Stiff modes rule the phonons' mean energy, so the Huang–Rhys factor is a lower bound. In our tests in GaN, this method's emission peaks were 0.15 to 0.9 eV too low.", "That near the conduction-band bottom, and at so high a charge, (−1/−2) may not lie in the gap at all, given the error of the correction for the cell's size. Not every starting structure settled in the search for a distortion that traps a hole at a charge of −1, so a lower state at a charge of 0 may have been missed.", "These further numbers aren't settled. By r²SCAN's own states, at +1, 0, −1, −2 and −3, (0/−1) lies 0.09 eV inside the valence band. A carrier in a wide orbital is counted from its band edge there, and moves with it from r²SCAN to HSE06. The energy of so spread a hole depends on the cell. At its one k-point, the perfect crystal's highest filled level lies 0.36 eV below the valence-band top.", "The size correction reaches 1.6 eV, so the energy at a charge of −3 is less sure. Only the nearest neighbours are listed, so longer bonds may be left out.", "The remaining notes are on the crystal's structure and ground state.", "At its size, the gap in r²SCAN is typically 20 to 40% too narrow, by our tests, and can be under half the real one."], "on_the_method": {"known_error": "Twenty donors' levels were 0.15 eV from measured ones on average, but the seven deeper than 0.1 eV were 0.4 off and the worst 1.4; formation energies were 0.5 eV off for Schottky and Frenkel pairs, nearly all in halides, and a like calculation of neutral oxygen vacancies was 0.8 eV off."}}, "run_times": {"this_property": ["Our DFT code, r²SCAN single point (8 atoms, 48 k-points): 5 s on 4 vCPUs (AMD EPYC 9R45).", "Our DFT code, HSE06 single point with band energies (8 atoms, 5×5×5 k-mesh, bands at 3 k-points): 2.9 min on 16 vCPUs (AMD EPYC).", "Our DFT code, r²SCAN single point with band energies (8 atoms, 135 k-points, bands at 4 k-points): 10 s on 4 vCPUs (Intel Xeon 6975P-C).", "Our DFT code, r²SCAN DFPT Γ-point phonons, permittivity and Born charges with their ground state (8 atoms, 128 k-points, 432-point k-mesh for the density and further k-points of its own for the field's response): 55 s on 16 vCPUs (AMD EPYC).", "pydefect, finite-size charge corrections, 23 runs: 2 to 3 s each on 4 vCPUs (AMD EPYC), summing to 56 s.", "Its runs, timed or not, include those on the perfect crystal, and any on an element, but not those behind its hull of competing phases."]}}